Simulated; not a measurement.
{"formula": "Eu4Sb2O", "space_group": "I4/mmm", "property": "Bader charges", "method": {"name": "r²SCAN+rVV10, with Bader's analysis of the density", "program": "our DFT code", "known_error": "In our tests on over 100 crystals, our DFT code's and VASP's mean charges of an element differed by 0.01 e in the median, and by about 0.3 e at most, in perchlorates, where our DFT code's match a calculation with all the electrons."}, "notes": ["A Bader charge is not an oxidation state: in a salt it's usually smaller, and in an alloy it also counts how the atoms share the space.", "Our own script averages the atoms' charges, and gives any maximum of the density on a bond between two like atoms of a non-metal or metalloid to those atoms.", "Electrons between the atoms, as in an electride, count as an atom's unless the density has a maximum there.", "The values leave out spin–orbit coupling.", "The remaining notes are on the crystal's structure and ground state.", "r²SCAN can make the volume of a compound of divalent Eu 5% too small."], "caution": "The crystal's structure or ground state is in some doubt; see the notes after the results.", "structure": {"cell": {"a": 4.839, "c": 16.73}, "sites": [["Eu", "4c", 0, 0.5, 0], ["Eu", "4e", 0, 0, 0.1661], ["Sb", "4e", 0, 0, 0.3618], ["O", "2a", 0, 0, 0]], "relaxed_in": "r²SCAN+rVV10", "starting_structure": "a calculated one from the Materials Project"}, "values": {"mean_charges_e": {"Eu": 1.3, "Sb": -1.88, "O": -1.45}, "mean_basin_volumes_Å3": {"Eu": 21.5, "Sb": 48.0, "O": 13.9}}, "ground_state": {"method": "r²SCAN+rVV10", "program": "our DFT code", "energy_above_hull_meV_per_atom": 0, "magnetic_order": "ferromagnetic"}, "notes_on_the_results": {"notes": ["The remaining notes are on the crystal's structure and ground state.", "r²SCAN puts europium's filled 4f states too high, which often closes a gap, and then makes its magnetic order unreliable. In that functional the crystal's electrons nearly fill whole bands, so the real one may well be a semiconductor.", "Spin–orbit coupling takes the ground state's density of states at the Fermi level from 0.08 to 0.22 per eV per atom.", "r²SCAN+rVV10 can choose the wrong magnetic order in a metal."]}, "run_times": {"this_property": ["Our DFT code, r²SCAN+rVV10 single point with Bader charges (7 atoms, 512 k-points, spin-polarised): 35 s on 16 vCPUs (AMD EPYC)."]}}